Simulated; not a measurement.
{"material": "amorphous Ti₄₈Ta₂₅Ge₂₀Nb₇ oxide", "nominal_atomic_percent": {"Ge": 6.33, "Nb": 2.22, "O": 68.35, "Ta": 7.91, "Ti": 15.19}, "how_its_cells_were_made": "The learned potential PET-MAD-S 1.6 cooled 6 melts of about 99 atoms (starting temperature 2700 to 4000 K) at 60 to 87 K/ps, with its pressure corrected to DFT's, to 45% of their starting temperature, and then to 300 K in a few ps. VASP, in r²SCAN+rVV10 without spin, then relaxed each glass's atoms and volume at 0 K. Springs kept the hot anions from pairing. So fast a quench leaves more disorder than a real glass has, and the composition may really crystallise or unmix.", "cell": "Number 4 of 6. One cell's values scatter about the glass's.", "atoms_in_the_cell": {"Ge": 6, "Nb": 3, "O": 67, "Ta": 7, "Ti": 15}, "structure": {"method": "A learned potential's quench, last relaxed in r²SCAN+rVV10 by our DFT code.", "cubic_cell_side_angstrom": 10.87, "positions_angstrom": {"Ge": [[7.0, 6.42, 5.85], [0.81, 4.6, 2.54], [6.68, 0.89, 3.26], [8.91, 4.76, 3.94], [0.1, 0.36, 4.91], [9.86, 1.18, 1.93]], "Nb": [[6.75, 7.61, 2.65], [7.21, 4.98, 1.18], [4.13, 4.96, 7.11]], "O": [[1.14, 7.22, 9.71], [5.73, 1.1, 1.79], [8.32, 8.75, 2.3], [10.61, 3.5, 7.26], [7.14, 6.87, 0.9], [8.18, 1.18, 2.3], [0.93, 9.75, 5.23], [4.28, 8.22, 10.3], [8.93, 4.97, 0.34], [0.81, 10.17, 9.66], [0.22, 4.32, 10.19], [5.32, 9.22, 7.82], [10.19, 3.82, 3.12], [0.39, 6.8, 4.04], [10.32, 0.5, 7.57], [8.39, 6.48, 6.91], [9.23, 0.26, 5.03], [6.02, 5.78, 2.84], [9.97, 5.05, 5.42], [3.36, 3.14, 10.48], [8.68, 6.24, 2.98], [0.45, 9.09, 2.5], [4.69, 3.5, 8.02], [7.11, 10.16, 0.27], [7.6, 3.88, 2.84], [2.6, 8.84, 8.03], [2.44, 4.62, 6.49], [7.96, 9.08, 6.85], [9.56, 6.38, 9.05], [1.79, 4.62, 3.99], [5.54, 1.46, 9.74], [3.46, 10.87, 9.28], [9.83, 7.71, 0.65], [6.78, 10.26, 4.08], [10.36, 2.53, 0.97], [6.2, 2.18, 4.33], [5.6, 4.72, 0.26], [9.92, 10.65, 0.8], [7.38, 4.85, 5.06], [10.76, 1.98, 9.5], [0.24, 0.81, 3.11], [5.63, 6.45, 6.93], [7.02, 7.5, 9.11], [2.47, 9.2, 0.86], [7.5, 3.03, 0.36], [2.09, 2.25, 8.67], [0.47, 5.89, 7.34], [0.35, 6.06, 1.66], [9.45, 8.46, 4.43], [3.85, 6.22, 8.51], [4.5, 3.65, 2.53], [9.01, 9.39, 9.49], [3.74, 9.43, 5.6], [8.5, 1.29, 9.95], [1.72, 1.07, 0.72], [1.99, 7.3, 5.95], [4.81, 4.65, 5.28], [0.97, 1.61, 5.72], [6.86, 7.67, 4.66], [2.68, 10.42, 3.32], [1.87, 3.77, 1.41], [4.13, 1.05, 7.11], [3.37, 6.07, 1.03], [5.25, 8.48, 2.11], [2.93, 7.74, 3.17], [10.49, 8.41, 7.57], [8.58, 3.95, 8.63]], "Ta": [[1.44, 2.66, 10.66], [6.78, 1.16, 0.16], [5.77, 3.98, 3.86], [10.17, 7.65, 2.73], [5.21, 7.63, 8.8], [1.05, 5.67, 5.43], [9.21, 3.22, 10.22]], "Ti": [[1.61, 10.49, 2.0], [2.4, 8.85, 4.58], [3.99, 1.87, 8.71], [10.67, 6.25, 10.55], [8.71, 9.29, 0.49], [0.59, 2.03, 7.48], [3.6, 7.81, 1.5], [10.07, 0.12, 9.27], [3.9, 4.35, 0.94], [8.25, 9.55, 5.09], [3.86, 10.11, 7.27], [9.62, 5.1, 7.54], [8.66, 8.05, 8.16], [1.12, 7.6, 7.83], [2.47, 9.51, 9.84]]}}, "density": {"method": "The volume that VASP's r²SCAN+rVV10 gave after the learned potential's quench.", "known_error": "It was 4% from the measured density (root mean square) in 45 oxide glasses and dense films.", "g_per_cm3": 4.88}, "thermal_conductivity": {"method": "Calculated by the harmonic theory of Allen and Feldman, in r²SCAN+rVV10 without spin, by our plane-wave PAW DFT code. That relaxed the cell's atoms again at its volume, to 0.003 eV/Å, and found its force constants by perturbation theory, at 500 eV and Γ. They were interpolated to 4×4×4 wavevectors, with the long-ranged forces of the Born charges. A mode's diffusivity sums its couplings to the others by the heat flux, and we gave that sum's delta function a Gaussian's standard deviation of 1.2 meV, which is four spacings of the lower half of the modes. The modes have Bose–Einstein statistics, and the structure is frozen at every temperature. Anharmonicity, the long free paths of sound waves, any electrons' heat and a film's interfaces are left out.", "known_error": "It usually reads low, and it failed its check on films. For about 55 bulk oxide glasses at room temperature, it gave a median 0.8 of the measured value, and 0.65 to 1.1 for eight in ten. About a quarter of those were measured as diffusivities, which we multiplied by our own heat capacities. For 19 oxide and nitride films the median was 0.8 too, but that range was 0.5 to 1.6, and it predicted the changes between one laboratory's films no better than assuming none. In–Zn and In–Ga–Zn oxides read 0.45 to 0.75, and no oxide of Hf or Zr could be checked. Other temperatures are nearly unchecked, and the cold values can be much lower still, as Si₃N₄'s was at 100 K.", "at_300_k_w_per_m_k": 0.774, "along_x_y_and_z_at_300_k_w_per_m_k": [0.695, 0.81, 0.816], "by_temperature_w_per_m_k": {"100 K": 0.362, "150 K": 0.516, "200 K": 0.628, "250 K": 0.711, "300 K": 0.774, "400 K": 0.856, "500 K": 0.904, "600 K": 0.934}}, "dielectric_response": {"method": "Perturbation theory in r²SCAN+rVV10 by our DFT code, on a shifted 2×2×2 mesh, with the ions' part from the harmonic modes at Γ. One soft mode can dominate that part in a cell.", "known_error": "These weren't themselves checked against measurements. In 356 oxide cells both constants were a median 2% above those of a method in VASP, whose static constant erred by about 25% against measured oxides. That one was 1.6 to 1.8 times too high for five of nine films with much La or Zr, and only 0.4 to 0.6 of the four highest measured constants, those of Nb₂O₅, SrTa₂O₆, LaLuO₃ and a bismuth borate.", "electronic_dielectric_constant": 4.37, "static_dielectric_constant": 17.1, "mean_born_charges_e": {"Ge": 3.74, "Nb": 5.65, "O": -2.37, "Ta": 5.92, "Ti": 5.18}}, "run_times": ["r²SCAN+rVV10 relaxation, perturbation theory with a field and Allen–Feldman sums in our DFT code (98 atoms): 561 s on 16 vCPUs (AMD EPYC)."]}